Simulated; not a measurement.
{"material": "amorphous SiO₂/largely crystalline HfO₂ with an oxide layer of 75% Pb and 25% Th", "family": "dipole layers between amorphous silica and largely crystalline hafnia", "design": {"dopant": "Pb", "codopant": "Th", "share": 25}, "added_cations_1e14_per_cm2": {"Pb": 5.44, "Th": 1.81}, "method": "Learned potentials made this structure. NEP89 quenched the two films, and PET-MAD relaxed them, and then, with every mass set to 25 u, melted the middle of the stack at 5000 K, held it at 3200 K for 4.5 ps, cooled it to 1400 K in 9 ps and then to 100 K, and relaxed it. r²SCAN at 500 eV (PAW, Γ point, dipole correction) then relaxed it for up to 12 steps, towards 0.12 eV/Å. Atoms tagged 0 stayed where the potentials put them, and those tagged 2 moved as one body. The undoped stacks' and crystalline oxides' values were calculated beforehand in the DFT code, with the same PAW files. A threshold shift is the vacuum step of a blank, which is the same stack with a layer of HfO₂, less this stack's.", "check_against_measurements": "This method missed its check: for six elements, differences between mean shifts were 0.32 V off, where 0.25 was allowed and predicting no change gives 0.44. That supports a large change's direction, and not its size. The other quantities are unchecked. No measured shift was compared for Pb. No measured shift was compared for Th.", "limits": "There is no silicon channel, gate metal or fixed charge, and the layer was put at the interface by hand. The potentials have no explicit long-range electrostatics. PET-MAD's energies favour large dipoles more than r²SCAN's do, so it probably exaggerates differences between layers. The slab's free faces can set its gap. The melt's height is fixed by an assumed volume for each oxide, which the added thickness mostly repeats.", "note": "This is one small glass. Its step scatters from glass to glass by 0.6 to 1.2 V, depending on the layer, so only the mean of many is a prediction. A state's shares are as the DFT code divides it among the atoms, and another division would give other shares.", "zero_of_the_shifts": "The blank only adds HfO₂ to HfO₂, which should shift nothing, yet its vacuum step lies 0.26 ± 0.05 V from that of the stack with no layer, for an unknown cause. So the zero of these shifts is unsure by about that much, and those from the blank were mostly more negative than the measured ones.", "threshold_shift_of_all_cells_V": {"mean": -0.705, "standard_error": 0.078, "cells": 128, "mean_from_the_stack_with_no_layer": -0.44}, "r2SCAN": {"vacuum_step_hafnia_less_silica_eV": -1.393, "slab_gap_eV": 3.692, "highest_filled_state_shares": {"Si": 0.0, "O": 0.94, "Hf": 0.04, "Pb": 0.01, "Th": 0.0}, "lowest_empty_state_shares": {"Si": 0.02, "O": 0.4, "Hf": 0.01, "Pb": 0.56, "Th": 0.0}, "threshold_shift_V": -0.582, "largest_force_left_eV_per_angstrom": 0.132, "dopants": {"Pb": {"effective_coordination_number": 3.77, "oxygen_bond_angstrom": 2.401, "share_of_its_oxygens_on_Si": 0.65, "share_of_its_oxygens_on_Hf": 0.45}, "Th": {"effective_coordination_number": 6.28, "oxygen_bond_angstrom": 2.35, "share_of_its_oxygens_on_Si": 0.25, "share_of_its_oxygens_on_Hf": 0.83}}, "Si_O_Si_bridges": 42, "oxygens_on_one_Si": 12, "O_O_bonds": 0}, "structure_from_the_learned_potentials": {"cell_angstrom": [10.5, 10.5, 30.0], "elements": "Si Si O O O Si O Si Si O O Si O O Si O O O O O O Si O O Si Si Si Si O O O Si O O O O Si O Si O O O O O Si O O O Si O O Si O Si O O Si O O O Si O Si O O O O O Si O Si O O O O Hf O Hf O Hf O O Hf O Hf Hf O O Hf O O O Hf O Hf O Hf O O O Hf O Hf O Hf Hf O Hf O O O O O O O O O O O O Hf O O O O Hf Hf O O Hf O O O Hf Hf Hf O Hf O O Hf O O O Pb O O O Pb O Pb O O O O Th Th O O Pb Pb Pb", "tags": "011011000100011110110110101111011001110111111100100100111010000011000100212111112222122221121212211111221112212111212121221212121222212221112211111111111111111111", "positions_angstrom": [[5.265, 9.789, 6.383], [7.584, 5.742, 9.404], [10.386, 10.268, 14.354], [4.364, 3.748, 6.788], [8.593, 5.114, 10.525], [4.647, 5.477, 15.267], [2.082, 4.79, 7.438], [4.171, 7.804, 8.396], [0.012, 1.104, 7.11], [1.588, 10.288, 12.533], [4.382, 6.175, 8.115], [0.307, 8.926, 6.118], [2.952, 1.602, 7.593], [8.336, 1.601, 12.885], [8.986, 9.022, 11.279], [7.122, 1.843, 15.342], [6.92, 5.862, 12.585], [5.263, 8.869, 7.76], [8.816, 0.095, 10.895], [9.33, 8.221, 9.929], [6.665, 4.502, 8.908], [3.913, 8.389, 11.514], [1.792, 2.937, 9.324], [0.81, 10.486, 6.221], [10.48, 10.295, 15.97], [8.231, 9.89, 6.355], [0.692, 9.229, 13.386], [6.623, 7.222, 11.74], [4.662, 5.028, 13.623], [3.009, 1.934, 12.551], [0.596, 0.721, 8.608], [7.858, 2.59, 14.123], [3.638, 6.744, 15.343], [3.448, 6.298, 5.747], [4.139, 8.991, 5.457], [5.159, 7.645, 12.221], [2.856, 0.52, 11.819], [7.184, 2.222, 10.476], [2.056, 1.378, 8.926], [2.533, 7.742, 11.96], [7.631, 8.452, 11.968], [9.536, 9.092, 16.546], [6.646, 6.82, 10.171], [6.614, 3.393, 13.42], [9.979, 4.266, 10.497], [4.083, 9.957, 11.941], [1.498, 8.148, 5.327], [10.365, 4.466, 8.914], [8.45, 1.622, 11.266], [6.758, 9.815, 5.696], [2.825, 8.132, 7.538], [6.114, 3.274, 9.84], [8.307, 6.558, 8.207], [2.994, 7.885, 5.93], [4.061, 8.182, 9.923], [2.667, 0.622, 10.191], [5.905, 4.593, 12.64], [8.932, 0.849, 6.746], [10.136, 8.636, 12.321], [9.318, 9.075, 5.429], [3.603, 5.219, 7.008], [0.397, 2.699, 6.999], [4.455, 2.186, 7.394], [5.073, 0.924, 6.557], [5.441, 4.031, 11.161], [0.504, 4.647, 11.668], [5.297, 2.321, 8.793], [10.45, 8.149, 7.536], [1.056, 3.74, 8.108], [1.217, 8.015, 14.351], [9.045, 8.014, 8.366], [8.076, 9.159, 7.788], [2.086, 5.681, 24.613], [9.93, 1.262, 16.352], [9.082, 5.681, 24.61], [3.078, 0.398, 17.333], [9.107, 9.842, 21.048], [2.291, 3.976, 17.377], [10.326, 0.036, 18.654], [7.261, 0.331, 20.366], [9.075, 2.872, 24.669], [2.08, 0.431, 24.619], [0.333, 1.723, 24.247], [0.336, 0.469, 22.664], [0.501, 3.503, 20.481], [9.088, 9.56, 23.15], [9.086, 0.432, 24.621], [0.332, 3.196, 22.861], [3.834, 6.971, 24.246], [5.729, 1.524, 20.545], [3.88, 4.201, 15.978], [5.583, 8.121, 24.673], [6.996, 7.474, 20.599], [5.579, 0.431, 24.606], [8.961, 5.364, 19.194], [7.341, 0.464, 22.663], [2.084, 4.309, 23.142], [2.289, 4.27, 21.117], [0.643, 3.149, 18.472], [1.758, 1.838, 20.792], [3.753, 5.406, 20.177], [5.876, 9.373, 21.041], [9.079, 4.306, 23.144], [7.32, 5.717, 22.663], [0.647, 7.16, 20.783], [3.905, 2.323, 20.617], [2.455, 2.129, 16.541], [5.576, 4.311, 23.146], [2.086, 2.873, 24.67], [9.187, 4.332, 21.017], [2.084, 8.123, 24.671], [1.774, 9.437, 21.072], [5.065, 7.013, 20.278], [3.511, 0.628, 19.271], [7.338, 8.442, 22.861], [5.101, 4.121, 20.976], [5.579, 5.679, 24.624], [9.558, 1.927, 20.231], [3.822, 0.462, 22.658], [0.772, 8.071, 18.98], [5.584, 9.552, 23.142], [5.576, 2.871, 24.67], [3.059, 5.832, 18.207], [3.835, 8.438, 22.853], [7.06, 5.85, 19.371], [3.828, 1.722, 24.239], [9.401, 1.976, 18.107], [3.831, 3.185, 22.845], [2.584, 6.994, 20.757], [7.333, 6.97, 24.247], [0.336, 8.442, 22.851], [0.338, 5.718, 22.658], [7.326, 3.191, 22.851], [0.384, 0.37, 20.543], [0.336, 6.975, 24.241], [2.085, 9.559, 23.144], [3.838, 5.714, 22.662], [9.375, 8.611, 18.485], [4.726, 0.499, 16.326], [3.571, 3.466, 18.986], [7.329, 1.725, 24.242], [9.089, 8.121, 24.673], [1.064, 5.29, 16.342], [7.621, 1.014, 18.445], [6.878, 10.418, 16.427], [9.067, 7.208, 20.412], [0.503, 5.486, 19.71], [8.547, 3.874, 17.832], [0.646, 2.78, 13.072], [6.114, 5.539, 15.936], [2.07, 6.144, 13.253], [9.249, 6.731, 17.721], [1.512, 9.907, 16.425], [3.453, 8.823, 17.848], [9.117, 3.532, 14.463], [1.995, 7.416, 16.804], [3.755, 8.897, 20.062], [9.688, 2.642, 10.886], [7.424, 8.898, 19.182], [6.16, 4.185, 17.79], [4.33, 2.187, 14.691], [9.278, 5.581, 15.617]]}, "structure_after_r2SCAN": {"cell_angstrom": [10.5, 10.5, 30.0], "elements": "Si Si O O O Si O Si Si O O Si O O Si O O O O O O Si O O Si Si Si Si O O O Si O O O O Si O Si O O O O O Si O O O Si O O Si O Si O O Si O O O Si O Si O O O O O Si O Si O O O O Hf O Hf O Hf O O Hf O Hf Hf O O Hf O O O Hf O Hf O Hf O O O Hf O Hf O Hf Hf O Hf O O O O O O O O O O O O Hf O O O O Hf Hf O O Hf O O O Hf Hf Hf O Hf O O Hf O O O Pb O O O Pb O Pb O O O O Th Th O O Pb Pb Pb", "tags": "011011000100011110110110101111011001110111111100100100111010000011000100212111112222122221121212211111221112212111212121221212121222212221112211111111111111111111", "positions_angstrom": [[5.265, 9.789, 6.383], [7.565, 5.75, 9.393], [10.437, 10.415, 14.041], [4.364, 3.748, 6.788], [8.574, 5.143, 10.518], [4.522, 5.556, 15.083], [2.082, 4.79, 7.438], [4.171, 7.804, 8.396], [0.012, 1.104, 7.11], [1.194, 9.943, 11.928], [4.382, 6.175, 8.115], [0.307, 8.926, 6.118], [2.952, 1.602, 7.593], [8.384, 1.776, 12.923], [8.735, 9.042, 11.259], [7.016, 1.99, 15.321], [6.839, 5.906, 12.501], [5.263, 8.869, 7.76], [8.691, 0.134, 10.967], [9.239, 8.269, 9.941], [6.665, 4.502, 8.908], [3.686, 8.225, 11.463], [1.797, 2.936, 9.32], [0.81, 10.486, 6.221], [10.304, 10.393, 15.663], [8.231, 9.89, 6.355], [0.467, 9.152, 13.147], [6.422, 7.234, 11.641], [4.524, 5.057, 13.459], [2.524, 1.608, 12.683], [0.596, 0.721, 8.608], [7.728, 2.757, 14.11], [3.597, 6.873, 15.144], [3.448, 6.298, 5.747], [4.139, 8.991, 5.457], [4.94, 7.495, 12.17], [2.558, 0.314, 11.742], [7.096, 2.268, 10.558], [2.056, 1.378, 8.926], [2.341, 7.407, 11.644], [7.276, 8.581, 11.799], [9.298, 9.199, 16.132], [6.548, 6.806, 10.089], [6.506, 3.43, 13.282], [9.943, 4.258, 10.49], [3.733, 9.74, 12.074], [1.498, 8.148, 5.327], [10.365, 4.466, 8.914], [8.403, 1.685, 11.284], [6.758, 9.815, 5.696], [2.825, 8.132, 7.538], [6.073, 3.297, 9.829], [8.307, 6.558, 8.207], [2.994, 7.885, 5.93], [4.037, 8.258, 9.895], [2.746, 0.634, 10.153], [5.801, 4.646, 12.536], [8.932, 0.849, 6.746], [9.671, 8.498, 12.447], [9.318, 9.075, 5.429], [3.603, 5.219, 7.008], [0.397, 2.699, 6.999], [4.455, 2.186, 7.394], [5.073, 0.924, 6.557], [5.312, 4.078, 11.075], [0.411, 4.616, 11.709], [5.297, 2.321, 8.793], [10.45, 8.149, 7.536], [1.056, 3.74, 8.108], [1.099, 8.028, 14.126], [9.045, 8.014, 8.366], [8.076, 9.159, 7.788], [1.78, 5.803, 24.261], [9.759, 1.373, 15.977], [8.775, 5.803, 24.257], [2.838, 0.538, 17.036], [8.796, 9.954, 20.71], [2.01, 4.089, 17.062], [10.008, 0.108, 18.297], [6.974, 0.444, 20.004], [8.768, 2.993, 24.317], [1.774, 0.552, 24.267], [0.026, 1.844, 23.895], [0.03, 0.591, 22.311], [0.196, 3.602, 20.123], [8.782, 9.682, 22.797], [8.78, 0.554, 24.268], [0.025, 3.317, 22.508], [3.527, 7.092, 23.893], [5.419, 1.615, 20.194], [3.676, 4.318, 15.766], [5.277, 8.242, 24.32], [6.708, 7.575, 20.246], [5.273, 0.552, 24.253], [8.64, 5.456, 18.84], [7.035, 0.585, 22.311], [1.778, 4.43, 22.79], [1.984, 4.384, 20.766], [0.376, 3.211, 18.109], [1.442, 1.942, 20.465], [3.465, 5.524, 19.846], [5.59, 9.483, 20.691], [8.772, 4.428, 22.791], [7.013, 5.839, 22.311], [0.345, 7.247, 20.414], [3.596, 2.43, 20.304], [2.197, 2.244, 16.126], [5.27, 4.432, 22.794], [1.78, 2.994, 24.318], [8.886, 4.437, 20.67], [1.777, 8.245, 24.319], [1.461, 9.542, 20.716], [4.772, 7.132, 19.922], [3.188, 0.748, 18.968], [7.032, 8.563, 22.508], [4.8, 4.229, 20.64], [5.272, 5.8, 24.272], [9.26, 2.024, 19.855], [3.515, 0.583, 22.306], [0.469, 8.149, 18.601], [5.278, 9.674, 22.79], [5.27, 2.993, 24.318], [2.784, 5.934, 17.897], [3.528, 8.559, 22.5], [6.757, 5.94, 19.057], [3.522, 1.843, 23.887], [9.113, 2.054, 17.737], [3.524, 3.307, 22.492], [2.283, 7.105, 20.413], [7.026, 7.092, 23.895], [0.03, 8.563, 22.498], [0.032, 5.84, 22.306], [7.02, 3.313, 22.498], [0.073, 0.468, 20.191], [0.03, 7.096, 23.889], [1.779, 9.68, 22.792], [3.531, 5.836, 22.309], [9.086, 8.682, 18.087], [4.504, 0.683, 16.062], [3.261, 3.558, 18.662], [7.023, 1.846, 23.889], [8.782, 8.242, 24.32], [0.851, 5.438, 16.007], [7.332, 1.086, 18.087], [6.597, 10.456, 16.124], [8.781, 7.329, 20.019], [0.192, 5.57, 19.338], [8.232, 3.896, 17.632], [0.372, 2.678, 13.338], [5.998, 5.532, 15.72], [1.893, 5.934, 13.08], [8.897, 6.805, 17.315], [1.292, 9.996, 16.2], [3.271, 8.99, 17.539], [8.903, 3.787, 14.485], [1.86, 7.522, 16.469], [3.475, 9.016, 19.752], [9.631, 2.639, 10.798], [7.144, 8.993, 18.813], [5.907, 4.099, 17.528], [4.058, 2.288, 14.442], [9.046, 5.98, 15.162]]}, "run_times": ["melt and quench of 2 cells with the learned potential PET-MAD, 64 runs (162 atoms): 2,107 to 6,017 s each on 4 vCPUs (AMD EPYC, Intel Xeon).", "r²SCAN relaxation, 128 runs (162 atoms): 150 to 1,161 s each on 16 vCPUs (AMD EPYC, Intel Xeon).", "HSE06 single point, 4 runs (162 atoms): 513 to 1,019 s each on 16 vCPUs (AMD EPYC, Intel Xeon)."]}